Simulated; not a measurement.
{"series": "On bare Cr₂O₃(01-12), one Cr atom takes 3 of an anionic ligand", "what_changes": "the ligand", "about": "These values are gathered from the members' own records, and the series may have further members that aren't given here. A pair of members is compared in the methods that have both. The methods disagree on it if two put it in opposite orders, each by more than any stated margin, and it's otherwise too close to tell if one is within that margin. Signs are counted likewise. A percentage is null where the mean size is within the margin. Agreement between methods doesn't show that they're right.", "quantities": [{"quantity": "the energy to take up the last ligand from its acid, in eV", "methods_and_checks": ["A model of a step in thermal atomic layer etching. Materials and reagents are varied systematically, so this pair needn't be a known or workable etch. Each value is the energy of its equation's right side less the left, so a large positive one is a very unfavourable step. What isn't in square brackets is a gas. Each gas is the one written molecule, though some would condense or form dimers, as those of Al and Ga do strongly. Plane-wave PAW DFT, with no zero-point terms. Learned potentials proposed the structures, r²SCAN+rVV10 converged them, and any other method is a single point on those. RPBE has no dispersion term, so can put a state that dispersion binds, as it does a large adsorbed molecule, far too high. This sort missed our check against whether acetylacetone etches oxide powders continuously, a little or not at all, which tests only an order. Over 9 cases, the energy of an atom's whole removal from one flat face in r²SCAN+rVV10 put 7 of 20 like pairs (35%) in the measured order, where the mark was 75% and chance gives 50%. So these energies alone don't tell which oxides an acid etches. No other acid was tested. Split afterwards, 4 of 6 pairs of one valence were right, but only 3 of the other 14. The likely reason is that these energies lack the entropy of the gas that is used up, and so favour a metal that takes more ligands. With two or more ligands on the atom, one search alone can miss a far lower form. "], "members": [{"member": "CH₃COO", "note": "[Cr with 2 CH₃COO, 2 H] + CH₃COOH → [Cr with 3 CH₃COO, 3 H]. With 2 CH₃COO, 1 of the surface's own O has changed site. That state's energy includes this, on which the methods can differ much. With 3 CH₃COO, the Cr atom has moved 2.1 Å from its site, and is already partly removed. By a learned potential, the surface with 2 CH₃COO on its Cr atom and 2 H on its O atoms is metastable by about 0.7 eV. Its own record lists a doubt.", "r²SCAN+rVV10": -2.5, "HSE06-D3(BJ)": -2.4, "rev-vdW-DF2": -2.06, "RPBE": -1.26, "ωB97M-V": -2.63}, {"member": "HCOO", "note": "[Cr with 2 HCOO, 2 H] + HCOOH → [Cr with 3 HCOO, 3 H]. With 2 HCOO, 1 of the surface's own O has changed site. That state's energy includes this, on which the methods can differ much. With 3 HCOO, the Cr atom has moved 2.1 Å from its site, and is already partly removed. By a learned potential, the surface with 2 HCOO on its Cr atom and 2 H on its O atoms is metastable by about 0.4 eV. Its own record lists a doubt.", "r²SCAN+rVV10": -2.48, "HSE06-D3(BJ)": -2.35, "rev-vdW-DF2": -2.04, "RPBE": -1.29, "ωB97M-V": -2.57}, {"member": "acac", "note": "[Cr with 2 acac, 2 H] + Hacac → [Cr with 3 acac, 3 H]. With 2 acac, 1 of the surface's own O has changed site. That state's energy includes this, on which the methods can differ much. With 3 acac, the Cr atom has moved 2.3 Å from its site, and is already partly removed. acac is acetylacetonate. By a learned potential, the surface with 2 acac on its Cr atom and 2 H on its O atoms is metastable by about 0.7 eV. Its own record lists a doubt.", "r²SCAN+rVV10": -1.59, "HSE06-D3(BJ)": -1.63, "rev-vdW-DF2": -1.06, "RPBE": -0.03}, {"member": "hfac", "note": "[Cr with 2 hfac, 2 H] + Hhfac → [Cr with 3 hfac, 3 H]. With 2 hfac, the Cr atom has moved 2.1 Å from its site, and is already partly removed. With 3 hfac, the Cr atom has moved 2.3 Å from its site, and is already partly removed. hfac is hexafluoroacetylacetonate. By a learned potential, the surface with 3 hfac on its Cr atom and 3 H on its O atoms is metastable by about 1.1 eV. Its own record lists a doubt.", "r²SCAN+rVV10": -2.19, "HSE06-D3(BJ)": -1.66, "rev-vdW-DF2": -1.39, "RPBE": 0.83}], "agreement": {"margin": 0.03, "all methods but RPBE": {"on_each_member's_sign": {"agree": 4, "disagree": 0}, "on_each_pair's_order": {"agree": 4, "disagree": 0, "too_close_to_tell": 2}}, "all methods": {"on_each_member's_sign": {"agree": 2, "disagree": 1, "too_close_to_tell": 1}, "on_each_pair's_order": {"agree": 4, "disagree": 1, "too_close_to_tell": 1}}, "HSE06-D3(BJ) against r²SCAN+rVV10": {"on_each_member's_sign": {"agree": 4, "disagree": 0}, "on_each_pair's_order": {"agree": 4, "disagree": 0, "too_close_to_tell": 2}, "mean_difference": 0.18, "mean_absolute_difference_as_percent_of_the_mean_size": 9.1, "mean_absolute_difference_in_changes_between_members_as_percent_of_their_mean_size": 57.6}, "rev-vdW-DF2 against r²SCAN+rVV10": {"on_each_member's_sign": {"agree": 4, "disagree": 0}, "on_each_pair's_order": {"agree": 5, "disagree": 0, "too_close_to_tell": 1}, "mean_difference": 0.552, "mean_absolute_difference_as_percent_of_the_mean_size": 25.2, "mean_absolute_difference_in_changes_between_members_as_percent_of_their_mean_size": 38.7}, "ωB97M-V against r²SCAN+rVV10": {"on_each_member's_sign": {"agree": 2, "disagree": 0}, "on_each_pair's_order": {"agree": 0, "disagree": 0, "too_close_to_tell": 1}, "mean_difference": -0.11, "mean_absolute_difference_as_percent_of_the_mean_size": 4.4, "mean_absolute_difference_in_changes_between_members_as_percent_of_their_mean_size": null}, "RPBE against r²SCAN+rVV10": {"on_each_member's_sign": {"agree": 2, "disagree": 1, "too_close_to_tell": 1}, "on_each_pair's_order": {"agree": 4, "disagree": 1, "too_close_to_tell": 1}, "mean_difference": 1.75, "mean_absolute_difference_as_percent_of_the_mean_size": 80.0, "mean_absolute_difference_in_changes_between_members_as_percent_of_their_mean_size": 192.4}}}, {"quantity": "the energy for the atom to leave with its ligands, in eV", "methods_and_checks": ["A model of a step in thermal atomic layer etching. Materials and reagents are varied systematically, so this pair needn't be a known or workable etch. Each value is the energy of its equation's right side less the left, so a large positive one is a very unfavourable step. What isn't in square brackets is a gas. Each gas is the one written molecule, though some would condense or form dimers, as those of Al and Ga do strongly. Plane-wave PAW DFT, with no zero-point terms. Learned potentials proposed the structures, r²SCAN+rVV10 converged them, and any other method is a single point on those. RPBE has no dispersion term, so can put a state that dispersion binds, as it does a large adsorbed molecule, far too high. This sort missed our check against whether acetylacetone etches oxide powders continuously, a little or not at all, which tests only an order. Over 9 cases, the energy of an atom's whole removal from one flat face in r²SCAN+rVV10 put 7 of 20 like pairs (35%) in the measured order, where the mark was 75% and chance gives 50%. So these energies alone don't tell which oxides an acid etches. No other acid was tested. Split afterwards, 4 of 6 pairs of one valence were right, but only 3 of the other 14. The likely reason is that these energies lack the entropy of the gas that is used up, and so favour a metal that takes more ligands. With two or more ligands on the atom, one search alone can miss a far lower form. "], "members": [{"member": "CH₃COO", "note": "[Cr with 3 CH₃COO, 3 H] → [vacancy, 3 H] + Cr(CH₃COO)₃. With 3 CH₃COO, the Cr atom has moved 2.1 Å from its site, and is already partly removed. By a learned potential, the surface with 3 CH₃COO on its Cr atom and 3 H on its O atoms is metastable by about 0.6 eV. Its own record lists a doubt.", "r²SCAN+rVV10": 6.09, "HSE06-D3(BJ)": 5.99, "rev-vdW-DF2": 5.15, "RPBE": 2.65, "ωB97M-V": 6.45}, {"member": "HCOO", "note": "[Cr with 3 HCOO, 3 H] → [vacancy, 3 H] + Cr(HCOO)₃. With 3 HCOO, the Cr atom has moved 2.1 Å from its site, and is already partly removed. Its own record lists a doubt.", "r²SCAN+rVV10": 6.19, "HSE06-D3(BJ)": 6.07, "rev-vdW-DF2": 5.26, "RPBE": 3.03, "ωB97M-V": 6.5}, {"member": "acac", "note": "[Cr with 3 acac, 3 H] → [vacancy, 3 H] + Cr(acac)₃. With 3 acac, the Cr atom has moved 2.3 Å from its site, and is already partly removed. By a learned potential, the surface with 3 acac on its Cr atom and 3 H on its O atoms is metastable by about 0.2 eV. HSE06-D3(BJ) is less sure here. Its own record lists a doubt.", "r²SCAN+rVV10": 4.05, "HSE06-D3(BJ)": 3.98, "rev-vdW-DF2": 3.0, "RPBE": -0.75}, {"member": "hfac", "note": "[Cr with 3 hfac, 3 H] → [vacancy, 3 H] + Cr(hfac)₃. With 3 hfac, the Cr atom has moved 2.3 Å from its site, and is already partly removed. By a learned potential, the surface with 3 hfac on its Cr atom and 3 H on its O atoms is metastable by about 1.1 eV. HSE06-D3(BJ) is less sure here. Its own record lists a doubt.", "r²SCAN+rVV10": 4.97, "HSE06-D3(BJ)": 4.17, "rev-vdW-DF2": 3.38, "RPBE": -1.22}], "agreement": {"margin": 0.03, "all methods but RPBE": {"on_each_member's_sign": {"agree": 4, "disagree": 0}, "on_each_pair's_order": {"agree": 6, "disagree": 0}}, "all methods": {"on_each_member's_sign": {"agree": 2, "disagree": 2}, "on_each_pair's_order": {"agree": 5, "disagree": 1}}, "HSE06-D3(BJ) against r²SCAN+rVV10": {"on_each_member's_sign": {"agree": 4, "disagree": 0}, "on_each_pair's_order": {"agree": 6, "disagree": 0}, "mean_difference": -0.272, "mean_absolute_difference_as_percent_of_the_mean_size": 5.1, "mean_absolute_difference_in_changes_between_members_as_percent_of_their_mean_size": 29.3}, "rev-vdW-DF2 against r²SCAN+rVV10": {"on_each_member's_sign": {"agree": 4, "disagree": 0}, "on_each_pair's_order": {"agree": 6, "disagree": 0}, "mean_difference": -1.13, "mean_absolute_difference_as_percent_of_the_mean_size": 21.2, "mean_absolute_difference_in_changes_between_members_as_percent_of_their_mean_size": 27.7}, "ωB97M-V against r²SCAN+rVV10": {"on_each_member's_sign": {"agree": 2, "disagree": 0}, "on_each_pair's_order": {"agree": 1, "disagree": 0}, "mean_difference": 0.335, "mean_absolute_difference_as_percent_of_the_mean_size": 5.5, "mean_absolute_difference_in_changes_between_members_as_percent_of_their_mean_size": 50.0}, "RPBE against r²SCAN+rVV10": {"on_each_member's_sign": {"agree": 2, "disagree": 2}, "on_each_pair's_order": {"agree": 5, "disagree": 1}, "mean_difference": -4.4, "mean_absolute_difference_as_percent_of_the_mean_size": 82.6, "mean_absolute_difference_in_changes_between_members_as_percent_of_their_mean_size": 138.6}}}, {"quantity": "the energy of the whole removal from this site, in eV", "methods_and_checks": ["A model of a step in thermal atomic layer etching. Materials and reagents are varied systematically, so this pair needn't be a known or workable etch. Each value is the energy of its equation's right side less the left, so a large positive one is a very unfavourable step. What isn't in square brackets is a gas. Each gas is the one written molecule, though some would condense or form dimers, as those of Al and Ga do strongly. Plane-wave PAW DFT, with no zero-point terms. Learned potentials proposed the structures, r²SCAN+rVV10 converged them, and any other method is a single point on those. RPBE has no dispersion term, so can put a state that dispersion binds, as it does a large adsorbed molecule, far too high. This sort missed our check against whether acetylacetone etches oxide powders continuously, a little or not at all, which tests only an order. Over 9 cases, the energy of an atom's whole removal from one flat face in r²SCAN+rVV10 put 7 of 20 like pairs (35%) in the measured order, where the mark was 75% and chance gives 50%. So these energies alone don't tell which oxides an acid etches. No other acid was tested. Split afterwards, 4 of 6 pairs of one valence were right, but only 3 of the other 14. The likely reason is that these energies lack the entropy of the gas that is used up, and so favour a metal that takes more ligands. With two or more ligands on the atom, one search alone can miss a far lower form. "], "members": [{"member": "CH₃COO", "note": "[surface] + 3 CH₃COOH → [vacancy, 3 H] + Cr(CH₃COO)₃. Its own record lists a doubt.", "r²SCAN+rVV10": -1.41, "HSE06-D3(BJ)": -1.16, "rev-vdW-DF2": -1.04, "RPBE": -0.75, "ωB97M-V": -1.36}, {"member": "HCOO", "note": "[surface] + 3 HCOOH → [vacancy, 3 H] + Cr(HCOO)₃. Its own record lists a doubt.", "r²SCAN+rVV10": -1.15, "HSE06-D3(BJ)": -0.88, "rev-vdW-DF2": -0.77, "RPBE": -0.51, "ωB97M-V": -1.1}, {"member": "acac", "note": "[surface] + 3 Hacac → [vacancy, 3 H] + Cr(acac)₃. HSE06-D3(BJ) is less sure here. Its own record lists a doubt.", "r²SCAN+rVV10": -2.28, "HSE06-D3(BJ)": -2.01, "rev-vdW-DF2": -1.86, "RPBE": -1.28, "ωB97M-V": -2.36}, {"member": "hfac", "note": "[surface] + 3 Hhfac → [vacancy, 3 H] + Cr(hfac)₃. HSE06-D3(BJ) is less sure here. Its own record lists a doubt.", "r²SCAN+rVV10": -2.64, "HSE06-D3(BJ)": -2.3, "rev-vdW-DF2": -2.21, "RPBE": -1.55, "ωB97M-V": -2.6}], "agreement": {"margin": 0.03, "all methods but RPBE": {"on_each_member's_sign": {"agree": 4, "disagree": 0}, "on_each_pair's_order": {"agree": 6, "disagree": 0}}, "all methods": {"on_each_member's_sign": {"agree": 4, "disagree": 0}, "on_each_pair's_order": {"agree": 6, "disagree": 0}}, "HSE06-D3(BJ) against r²SCAN+rVV10": {"on_each_member's_sign": {"agree": 4, "disagree": 0}, "on_each_pair's_order": {"agree": 6, "disagree": 0}, "mean_difference": 0.283, "mean_absolute_difference_as_percent_of_the_mean_size": 15.1, "mean_absolute_difference_in_changes_between_members_as_percent_of_their_mean_size": 5.1}, "rev-vdW-DF2 against r²SCAN+rVV10": {"on_each_member's_sign": {"agree": 4, "disagree": 0}, "on_each_pair's_order": {"agree": 6, "disagree": 0}, "mean_difference": 0.4, "mean_absolute_difference_as_percent_of_the_mean_size": 21.4, "mean_absolute_difference_in_changes_between_members_as_percent_of_their_mean_size": 4.1}, "ωB97M-V against r²SCAN+rVV10": {"on_each_member's_sign": {"agree": 4, "disagree": 0}, "on_each_pair's_order": {"agree": 6, "disagree": 0}, "mean_difference": 0.015, "mean_absolute_difference_as_percent_of_the_mean_size": 2.9, "mean_absolute_difference_in_changes_between_members_as_percent_of_their_mean_size": 7.5}, "RPBE against r²SCAN+rVV10": {"on_each_member's_sign": {"agree": 4, "disagree": 0}, "on_each_pair's_order": {"agree": 6, "disagree": 0}, "mean_difference": 0.847, "mean_absolute_difference_as_percent_of_the_mean_size": 45.3, "mean_absolute_difference_in_changes_between_members_as_percent_of_their_mean_size": 31.6}}}, {"quantity": "the energy of the whole removal from the bulk crystal, in eV", "methods_and_checks": ["A model of a step in thermal atomic layer etching. Materials and reagents are varied systematically, so this pair needn't be a known or workable etch. Each value is the energy of its equation's right side less the left, so a large positive one is a very unfavourable step. What isn't in square brackets is a gas. Each gas is the one written molecule, though some would condense or form dimers, as those of Al and Ga do strongly. Plane-wave PAW DFT, with no zero-point terms. Learned potentials proposed the structures, r²SCAN+rVV10 converged them, and any other method is a single point on those. RPBE has no dispersion term, so can put a state that dispersion binds, as it does a large adsorbed molecule, far too high. This sort missed our check against whether acetylacetone etches oxide powders continuously, a little or not at all, which tests only an order. Over 9 cases, the energy of an atom's whole removal from one flat face in r²SCAN+rVV10 put 7 of 20 like pairs (35%) in the measured order, where the mark was 75% and chance gives 50%. So these energies alone don't tell which oxides an acid etches. No other acid was tested. Split afterwards, 4 of 6 pairs of one valence were right, but only 3 of the other 14. The likely reason is that these energies lack the entropy of the gas that is used up, and so favour a metal that takes more ligands. With two or more ligands on the atom, one search alone can miss a far lower form. "], "members": [{"member": "CH₃COO", "note": "[Cr's share of the crystal] + 3 CH₃COOH → Cr(CH₃COO)₃ + 1.5 H₂O. Its own record lists a doubt.", "r²SCAN+rVV10": 0.5, "HSE06-D3(BJ)": 0.59, "rev-vdW-DF2": 0.51, "RPBE": 0.01, "ωB97M-V": 0.59}, {"member": "HCOO", "note": "[Cr's share of the crystal] + 3 HCOOH → Cr(HCOO)₃ + 1.5 H₂O. Its own record lists a doubt.", "r²SCAN+rVV10": 0.76, "HSE06-D3(BJ)": 0.86, "rev-vdW-DF2": 0.79, "RPBE": 0.24, "ωB97M-V": 0.85}, {"member": "acac", "note": "[Cr's share of the crystal] + 3 Hacac → Cr(acac)₃ + 1.5 H₂O. HSE06-D3(BJ) is less sure here. Its own record lists a doubt.", "r²SCAN+rVV10": -0.36, "HSE06-D3(BJ)": -0.27, "rev-vdW-DF2": -0.31, "RPBE": -0.52, "ωB97M-V": -0.41}, {"member": "hfac", "note": "[Cr's share of the crystal] + 3 Hhfac → Cr(hfac)₃ + 1.5 H₂O. HSE06-D3(BJ) is less sure here. Its own record lists a doubt.", "r²SCAN+rVV10": -0.72, "HSE06-D3(BJ)": -0.55, "rev-vdW-DF2": -0.66, "RPBE": -0.8, "ωB97M-V": -0.65}], "agreement": {"margin": 0.03, "all methods but RPBE": {"on_each_member's_sign": {"agree": 4, "disagree": 0}, "on_each_pair's_order": {"agree": 6, "disagree": 0}}, "all methods": {"on_each_member's_sign": {"agree": 3, "disagree": 0, "too_close_to_tell": 1}, "on_each_pair's_order": {"agree": 6, "disagree": 0}}, "HSE06-D3(BJ) against r²SCAN+rVV10": {"on_each_member's_sign": {"agree": 4, "disagree": 0}, "on_each_pair's_order": {"agree": 6, "disagree": 0}, "mean_difference": 0.112, "mean_absolute_difference_as_percent_of_the_mean_size": 19.2, "mean_absolute_difference_in_changes_between_members_as_percent_of_their_mean_size": 4.7}, "rev-vdW-DF2 against r²SCAN+rVV10": {"on_each_member's_sign": {"agree": 4, "disagree": 0}, "on_each_pair's_order": {"agree": 6, "disagree": 0}, "mean_difference": 0.0375, "mean_absolute_difference_as_percent_of_the_mean_size": 6.4, "mean_absolute_difference_in_changes_between_members_as_percent_of_their_mean_size": 3.2}, "ωB97M-V against r²SCAN+rVV10": {"on_each_member's_sign": {"agree": 4, "disagree": 0}, "on_each_pair's_order": {"agree": 6, "disagree": 0}, "mean_difference": 0.05, "mean_absolute_difference_as_percent_of_the_mean_size": 12.8, "mean_absolute_difference_in_changes_between_members_as_percent_of_their_mean_size": 8.3}, "RPBE against r²SCAN+rVV10": {"on_each_member's_sign": {"agree": 3, "disagree": 0, "too_close_to_tell": 1}, "on_each_pair's_order": {"agree": 6, "disagree": 0}, "mean_difference": -0.312, "mean_absolute_difference_as_percent_of_the_mean_size": 53.4, "mean_absolute_difference_in_changes_between_members_as_percent_of_their_mean_size": 31.1}}}]}